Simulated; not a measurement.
{"material": "amorphous Si₀.₆Al₀.₄O₁.₅₄N₀.₁₇ on 4H-SiC", "family": "amorphous insulators on GaN and silicon carbide", "design": {"channel": "4H-SiC", "host": "Si", "guest": "Al", "share": 0.4, "nitrogen": 0.1}, "what": "one periodic stack of amorphous Si₀.₆Al₀.₄O₁.₅₄N₀.₁₇ and 4H-SiC(0001), with two interfaces", "formula": "Al16C120H24N8O72Si144", "method": "Quenched from the melt with the learned potential PET-MAD, and partly relaxed in r²SCAN with the channel's inner planes held. The barriers use this stack's line-up, HSE06 edges for the channel, and dielectric-dependent PBE0 edges for the vibrating glass. The channel is two mirrored halves, whose backs are capped with hydrogen and face each other across a gap.", "check_against_measurements": {"summary": "Barriers for holes were compared with 18 photoemission values from three groups, mostly of simple oxides on GaN. A change of insulator within one group's values was 0.63 eV off, against 1.03 eV for predicting no change, but among the metal oxides alone it was hardly better than predicting no change. Barriers for electrons failed the same check (1.6 eV off, no better than no change), and oxynitrides, the interface's own dipole and the other properties are unchecked.", "properties": {"barrier for holes": {"bar": "missed, with an error in a change of 0.63 eV, where 0.5 was allowed and predicting no change gives 1.03", "least_change_taken_as_resolved": "0.65 eV"}}, "failed": {"barrier for electrons": "an error in a change of 1.63 eV, against a bar of 0.50 and 1.60 for predicting no change"}}, "known_limit": "Against 12 measured cases on GaN and SiC, ten of this method's conduction edges were within about 0.8 eV, as often high as low. MgO's was about 3 eV too low, and that of an oxide of Al and Ti 1.5 eV too high. So a change in the barrier for electrons between insulators was no better than predicting none.", "caveats": ["By our own rule, a cell is partly crystallised if its cations' strongest Bragg peak is over half a perfect crystal's. Glassy ones have 0.15 to 0.4 of it, and some lie between.", "The hybrid's gaps of these glasses can miss those of real films by about 2 eV either way. Silica's is 9.9 eV against a measured 8.9 (Afanas'ev and Stesmans, 2000), and MgO's barriers on GaN are 2.3 eV for holes and 0.1 for electrons, against a measured 1.2 and 2.8 (Supardan and colleagues, 2019)."], "against_photoemission": "This very pair wasn't compared. In the check's SiO₂ on 4H-SiC, the insulator's conduction edge over the channel's valence edge is 0.13 eV above one group's measured value, and the barrier for holes is 0.88 eV above one group's measured value. Nitrogen moves the valence edge, and this design may miss by another amount.", "quench_ps": 13.8, "partly_crystallised": false, "strongest_bragg_peak_of_the_cations": 0.244, "barriers_ev": {"electrons": 1.791, "holes": 2.932}, "r2scan_gap_at_one_k_point_ev": 1.906, "largest_force_left_ev_angstrom": 0.064, "structure_from_learned_potential": {"lattice_angstrom": [[9.228, 5.328, 0.0], [-9.228, 5.328, 0.0], [0.0, 0.0, 44.866]], "sites_fractional": [["Si", 0.9964, 0.4965, 0.6098], ["Si", 0.1641, 0.8313, 0.6113], ["Si", 0.9972, 0.0038, 0.6119], ["Si", 0.1711, 0.3321, 0.6132], ["Si", 0.3301, 0.6624, 0.6103], ["Si", 0.3375, 0.1669, 0.6147], ["Si", 0.5015, 0.5012, 0.6106], ["Si", 0.6592, 0.8409, 0.6118], ["Si", 0.4956, 0.9993, 0.6025], ["Si", 0.6647, 0.338, 0.6103], ["Si", 0.8346, 0.6718, 0.6101], ["Si", 0.8278, 0.1651, 0.6136], ["C", 0.1637, 0.6647, 0.5971], ["C", 0.3288, 0.9987, 0.5968], ["C", 0.1685, 0.1653, 0.5984], ["C", 0.334, 0.4985, 0.5969], ["C", 0.4935, 0.8313, 0.595], ["C", 0.4986, 0.3339, 0.5968], ["C", 0.6664, 0.673, 0.5978], ["C", 0.8299, 0.0023, 0.5977], ["C", 0.6644, 0.1686, 0.5971], ["C", 0.8325, 0.5034, 0.5957], ["C", 1.0, 0.8367, 0.5976], ["C", 0.9989, 0.329, 0.5981], ["Si", 0.1658, 0.6659, 0.5549], ["Si", 0.3316, 0.9999, 0.5541], ["Si", 0.1673, 0.1668, 0.5559], ["Si", 0.333, 0.4989, 0.5549], ["Si", 0.4989, 0.8323, 0.5534], ["Si", 0.4992, 0.3335, 0.555], ["Si", 0.6668, 0.668, 0.5551], ["Si", 0.8334, 0.0011, 0.5553], ["Si", 0.6673, 0.1679, 0.5541], ["Si", 0.8331, 0.501, 0.5543], ["Si", 0.9997, 0.8339, 0.555], ["Si", 0.0001, 0.3317, 0.5556], ["C", 0.1667, 0.5, 0.5408], ["C", 0.3333, 0.8333, 0.5408], ["C", 0.1667, 1.0, 0.5408], ["C", 0.3333, 0.3333, 0.5408], ["C", 0.5, 0.6667, 0.5408], ["C", 0.5, 0.1667, 0.5408], ["C", 0.6667, 0.5, 0.5408], ["C", 0.8333, 0.8333, 0.5408], ["C", 0.6667, 1.0, 0.5408], ["C", 0.8333, 0.3333, 0.5408], ["C", 0.0, 0.6667, 0.5408], ["C", 0.0, 0.1667, 0.5408], ["Si", 0.1667, 0.5, 0.4986], ["Si", 0.3333, 0.8333, 0.4986], ["Si", 0.1667, 1.0, 0.4986], ["Si", 0.3333, 0.3333, 0.4986], ["Si", 0.5, 0.6667, 0.4986], ["Si", 0.5, 0.1667, 0.4986], ["Si", 0.6667, 0.5, 0.4986], ["Si", 0.8333, 0.8333, 0.4986], ["Si", 0.6667, 1.0, 0.4986], ["Si", 0.8333, 0.3333, 0.4986], ["Si", 0.0, 0.6667, 0.4986], ["Si", 0.0, 0.1667, 0.4986], ["C", 0.1667, 0.6667, 0.4845], ["C", 0.3333, 0.0, 0.4845], ["C", 0.1667, 0.1667, 0.4845], ["C", 0.3333, 0.5, 0.4845], ["C", 0.5, 0.8333, 0.4845], ["C", 0.5, 0.3333, 0.4845], ["C", 0.6667, 0.6667, 0.4845], ["C", 0.8333, 0.0, 0.4845], ["C", 0.6667, 0.1667, 0.4845], ["C", 0.8333, 0.5, 0.4845], ["C", 0.0, 0.8333, 0.4845], ["C", 0.0, 0.3333, 0.4845], ["Si", 0.1667, 0.6667, 0.4424], ["Si", 0.3333, 0.0, 0.4424], ["Si", 0.1667, 0.1667, 0.4424], ["Si", 0.3333, 0.5, 0.4424], ["Si", 0.5, 0.8333, 0.4424], ["Si", 0.5, 0.3333, 0.4424], ["Si", 0.6667, 0.6667, 0.4424], ["Si", 0.8333, 0.0, 0.4424], ["Si", 0.6667, 0.1667, 0.4424], ["Si", 0.8333, 0.5, 0.4424], ["Si", 0.0, 0.8333, 0.4424], ["Si", 0.0, 0.3333, 0.4424], ["C", 1.0, 0.5, 0.4285], ["C", 0.1667, 0.8333, 0.4285], ["C", 0.0, 0.0, 0.4285], ["C", 0.1667, 0.3333, 0.4285], ["C", 0.3333, 0.6667, 0.4285], ["C", 0.3333, 0.1667, 0.4285], ["C", 0.5, 0.5, 0.4285], ["C", 0.6667, 0.8333, 0.4285], ["C", 0.5, 1.0, 0.4285], ["C", 0.6667, 0.3333, 0.4285], ["C", 0.8333, 0.6667, 0.4285], ["C", 0.8333, 0.1667, 0.4285], ["Si", 1.0, 0.5, 0.3863], ["Si", 0.1667, 0.8333, 0.3863], ["Si", 0.0, 0.0, 0.3863], ["Si", 0.1667, 0.3333, 0.3863], ["Si", 0.3333, 0.6667, 0.3863], ["Si", 0.3333, 0.1667, 0.3863], ["Si", 0.5, 0.5, 0.3863], ["Si", 0.6667, 0.8333, 0.3863], ["Si", 0.5, 1.0, 0.3863], ["Si", 0.6667, 0.3333, 0.3863], ["Si", 0.8333, 0.6667, 0.3863], ["Si", 0.8333, 0.1667, 0.3863], ["C", 0.1667, 0.6667, 0.3723], ["C", 0.3333, 0.0, 0.3723], ["C", 0.1667, 0.1667, 0.3723], ["C", 0.3333, 0.5, 0.3723], ["C", 0.5, 0.8333, 0.3723], ["C", 0.5, 0.3333, 0.3723], ["C", 0.6667, 0.6667, 0.3723], ["C", 0.8333, 0.0, 0.3723], ["C", 0.6667, 0.1667, 0.3723], ["C", 0.8333, 0.5, 0.3723], ["C", 0.0, 0.8333, 0.3723], ["C", 0.0, 0.3333, 0.3723], ["H", 0.1667, 0.6667, 0.3484], ["H", 0.3333, 0.0, 0.3484], ["H", 0.1667, 0.1667, 0.3484], ["H", 0.3333, 0.5, 0.3484], ["H", 0.5, 0.8333, 0.3484], ["H", 0.5, 0.3333, 0.3484], ["H", 0.6667, 0.6667, 0.3484], ["H", 0.8333, 0.0, 0.3484], ["H", 0.6667, 0.1667, 0.3484], ["H", 0.8333, 0.5, 0.3484], ["H", 0.0, 0.8333, 0.3484], ["H", 0.0, 0.3333, 0.3484], ["Si", 0.0043, 0.5066, 0.0022], ["Si", 0.1722, 0.8441, 0.9995], ["Si", 0.0084, 0.0069, 0.9988], ["Si", 0.1739, 0.3458, 0.9992], ["Si", 0.3408, 0.6755, 0.0027], ["Si", 0.3373, 0.1727, 0.0009], ["Si", 0.5053, 0.5066, 0.9988], ["Si", 0.6682, 0.8374, 0.9989], ["Si", 0.5033, 0.0056, 0.9996], ["Si", 0.6694, 0.3425, 0.0003], ["Si", 0.841, 0.6738, 0.9999], ["Si", 0.843, 0.1737, 0.9963], ["C", 0.1706, 0.6744, 0.0141], ["C", 0.3379, 0.0063, 0.0146], ["C", 0.1707, 0.1756, 0.0135], ["C", 0.3402, 0.5073, 0.0144], ["C", 0.5052, 0.841, 0.0153], ["C", 0.5029, 0.3388, 0.014], ["C", 0.6718, 0.6719, 0.0132], ["C", 0.839, 0.0061, 0.0115], ["C", 0.674, 0.1741, 0.0114], ["C", 0.837, 0.5048, 0.0148], ["C", 0.0052, 0.8404, 0.0141], ["C", 0.0033, 0.3379, 0.0135], ["Si", 0.1672, 0.6685, 0.0564], ["Si", 0.3339, 0.0007, 0.0562], ["Si", 0.1671, 0.1682, 0.0558], ["Si", 0.3348, 0.5008, 0.0562], ["Si", 0.501, 0.8346, 0.0566], ["Si", 0.5003, 0.3342, 0.0561], ["Si", 0.6673, 0.6676, 0.0555], ["Si", 0.8344, 0.0013, 0.055], ["Si", 0.6686, 0.168, 0.0551], ["Si", 0.8336, 0.5005, 0.0565], ["Si", 0.0008, 0.8348, 0.056], ["Si", 0.9998, 0.333, 0.0559], ["C", 0.1667, 0.5, 0.07], ["C", 0.3333, 0.8333, 0.07], ["C", 0.1667, 1.0, 0.07], ["C", 0.3333, 0.3333, 0.07], ["C", 0.5, 0.6667, 0.07], ["C", 0.5, 0.1667, 0.07], ["C", 0.6667, 0.5, 0.07], ["C", 0.8333, 0.8333, 0.07], ["C", 0.6667, 1.0, 0.07], ["C", 0.8333, 0.3333, 0.07], ["C", 0.0, 0.6667, 0.07], ["C", 0.0, 0.1667, 0.07], ["Si", 0.1667, 0.5, 0.1122], ["Si", 0.3333, 0.8333, 0.1122], ["Si", 0.1667, 1.0, 0.1122], ["Si", 0.3333, 0.3333, 0.1122], ["Si", 0.5, 0.6667, 0.1122], ["Si", 0.5, 0.1667, 0.1122], ["Si", 0.6667, 0.5, 0.1122], ["Si", 0.8333, 0.8333, 0.1122], ["Si", 0.6667, 1.0, 0.1122], ["Si", 0.8333, 0.3333, 0.1122], ["Si", 0.0, 0.6667, 0.1122], ["Si", 0.0, 0.1667, 0.1122], ["C", 0.1667, 0.6667, 0.1263], ["C", 0.3333, 0.0, 0.1263], ["C", 0.1667, 0.1667, 0.1263], ["C", 0.3333, 0.5, 0.1263], ["C", 0.5, 0.8333, 0.1263], ["C", 0.5, 0.3333, 0.1263], ["C", 0.6667, 0.6667, 0.1263], ["C", 0.8333, 0.0, 0.1263], ["C", 0.6667, 0.1667, 0.1263], ["C", 0.8333, 0.5, 0.1263], ["C", 0.0, 0.8333, 0.1263], ["C", 0.0, 0.3333, 0.1263], ["Si", 0.1667, 0.6667, 0.1684], ["Si", 0.3333, 0.0, 0.1684], ["Si", 0.1667, 0.1667, 0.1684], ["Si", 0.3333, 0.5, 0.1684], ["Si", 0.5, 0.8333, 0.1684], ["Si", 0.5, 0.3333, 0.1684], ["Si", 0.6667, 0.6667, 0.1684], ["Si", 0.8333, 0.0, 0.1684], ["Si", 0.6667, 0.1667, 0.1684], ["Si", 0.8333, 0.5, 0.1684], ["Si", 0.0, 0.8333, 0.1684], ["Si", 0.0, 0.3333, 0.1684], ["C", 1.0, 0.5, 0.1823], ["C", 0.1667, 0.8333, 0.1823], ["C", 0.0, 0.0, 0.1823], ["C", 0.1667, 0.3333, 0.1823], ["C", 0.3333, 0.6667, 0.1823], ["C", 0.3333, 0.1667, 0.1823], ["C", 0.5, 0.5, 0.1823], ["C", 0.6667, 0.8333, 0.1823], ["C", 0.5, 1.0, 0.1823], ["C", 0.6667, 0.3333, 0.1823], ["C", 0.8333, 0.6667, 0.1823], ["C", 0.8333, 0.1667, 0.1823], ["Si", 1.0, 0.5, 0.2245], ["Si", 0.1667, 0.8333, 0.2245], ["Si", 0.0, 0.0, 0.2245], ["Si", 0.1667, 0.3333, 0.2245], ["Si", 0.3333, 0.6667, 0.2245], ["Si", 0.3333, 0.1667, 0.2245], ["Si", 0.5, 0.5, 0.2245], ["Si", 0.6667, 0.8333, 0.2245], ["Si", 0.5, 1.0, 0.2245], ["Si", 0.6667, 0.3333, 0.2245], ["Si", 0.8333, 0.6667, 0.2245], ["Si", 0.8333, 0.1667, 0.2245], ["C", 0.1667, 0.6667, 0.2385], ["C", 0.3333, 0.0, 0.2385], ["C", 0.1667, 0.1667, 0.2385], ["C", 0.3333, 0.5, 0.2385], ["C", 0.5, 0.8333, 0.2385], ["C", 0.5, 0.3333, 0.2385], ["C", 0.6667, 0.6667, 0.2385], ["C", 0.8333, 0.0, 0.2385], ["C", 0.6667, 0.1667, 0.2385], ["C", 0.8333, 0.5, 0.2385], ["C", 0.0, 0.8333, 0.2385], ["C", 0.0, 0.3333, 0.2385], ["H", 0.1667, 0.6667, 0.2624], ["H", 0.3333, 0.0, 0.2624], ["H", 0.1667, 0.1667, 0.2624], ["H", 0.3333, 0.5, 0.2624], ["H", 0.5, 0.8333, 0.2624], ["H", 0.5, 0.3333, 0.2624], ["H", 0.6667, 0.6667, 0.2624], ["H", 0.8333, 0.0, 0.2624], ["H", 0.6667, 0.1667, 0.2624], ["H", 0.8333, 0.5, 0.2624], ["H", 0.0, 0.8333, 0.2624], ["H", 0.0, 0.3333, 0.2624], ["O", 0.1774, 0.3788, 0.9638], ["Al", 0.498, 0.8426, 0.9483], ["O", 0.2666, 0.2165, 0.7034], ["O", 0.001, 0.9034, 0.6981], ["N", 0.3616, 0.1581, 0.6506], ["O", 0.6565, 0.252, 0.795], ["O", 0.3582, 0.8338, 0.834], ["O", 0.6447, 0.8344, 0.9635], ["O", 0.6771, 0.7562, 0.9012], ["O", 0.7098, 0.2751, 0.8702], ["O", 0.3241, 0.2842, 0.8635], ["N", 0.7528, 0.5256, 0.9108], ["Si", 0.9419, 0.6913, 0.8], ["Si", 0.7976, 0.4122, 0.8923], ["Si", 0.0993, 0.4922, 0.8884], ["N", 0.9525, 0.8555, 0.8059], ["O", 0.0314, 0.0722, 0.8468], ["O", 0.824, 0.3461, 0.924], ["Al", 0.1848, 0.3225, 0.6875], ["Al", 0.3169, 0.6197, 0.6825], ["O", 0.2298, 0.5952, 0.7957], ["Si", 0.3778, 0.1681, 0.6866], ["N", 0.6893, 0.3649, 0.6486], ["Si", 0.3405, 0.9837, 0.8397], ["O", 0.4981, 0.9922, 0.9638], ["O", 0.9292, 0.0922, 0.7956], ["Si", 0.0116, 0.9117, 0.8416], ["Si", 0.7083, 0.4103, 0.7825], ["Al", 0.6722, 0.9927, 0.6752], ["N", 0.7491, 0.5586, 0.8017], ["Si", 0.0227, 0.5052, 0.707], ["O", 0.6202, 0.7751, 0.8107], ["Al", 0.1664, 0.6684, 0.7628], ["O", 0.3182, 0.8246, 0.7505], ["O", 0.3377, 0.6572, 0.6455], ["O", 0.0703, 0.5163, 0.7406], ["O", 0.5008, 0.6953, 0.7495], ["O", 0.0112, 0.5157, 0.9645], ["O", 0.5672, 0.9506, 0.7928], ["Si", 0.2713, 0.4591, 0.7949], ["O", 0.5318, 0.5056, 0.6472], ["N", 0.719, 0.5596, 0.6973], ["O", 0.3235, 0.772, 0.6968], ["O", 0.7894, 0.1118, 0.8989], ["Al", 0.7617, 0.6721, 0.8862], ["O", 0.0218, 0.1664, 0.6976], ["O", 0.7959, 0.8831, 0.7594], ["O", 0.4179, 0.0758, 0.8686], ["O", 0.7751, 0.9286, 0.6924], ["O", 0.5032, 0.0837, 0.7503], ["Al", 0.8545, 0.5147, 0.9469], ["Al", 0.6258, 0.8309, 0.7723], ["O", 0.6273, 0.8667, 0.6454], ["Al", 0.579, 0.4299, 0.9379], ["O", 0.5576, 0.998, 0.7023], ["O", 0.5026, 0.7376, 0.8569], ["Al", 0.1889, 0.6489, 0.8312], ["Si", 0.5167, 0.7194, 0.8924], ["O", 0.5205, 0.4562, 0.7432], ["O", 0.1595, 0.8286, 0.647], ["O", 0.4702, 0.8154, 0.911], ["Si", 0.8277, 0.3371, 0.6619], ["Si", 0.6251, 0.4249, 0.722], ["O", 0.8559, 0.6628, 0.9643], ["Al", 0.2068, 0.8268, 0.6833], ["O", 0.9576, 0.5059, 0.879], ["Si", 0.9444, 0.9651, 0.7781], ["N", 0.7966, 0.1696, 0.6518], ["Al", 0.6023, 0.5962, 0.821], ["Al", 0.1544, 0.041, 0.7221], ["O", 0.676, 0.3738, 0.9634], ["Si", 0.9383, 0.0099, 0.6828], ["Si", 0.4464, 0.4273, 0.8793], ["O", 0.0167, 0.6936, 0.7689], ["O", 0.4714, 0.3306, 0.9069], ["Si", 0.5413, 0.8583, 0.8308], ["O", 0.3274, 0.1603, 0.9643], ["O", 0.5343, 0.2801, 0.7022], ["O", 0.8253, 0.6642, 0.6484], ["O", 0.2759, 0.4329, 0.7592], ["O", 0.8656, 0.1803, 0.9587], ["O", 0.0388, 0.0133, 0.9624], ["O", 0.1787, 0.8716, 0.963], ["Si", 0.4159, 0.9461, 0.7245], ["O", 0.3387, 0.6819, 0.9655], ["O", 0.4261, 0.4981, 0.8083], ["Si", 0.4199, 0.5298, 0.7388], ["O", 0.1732, 0.9325, 0.8447], ["O", 0.0332, 0.656, 0.8242], ["O", 0.1889, 0.5332, 0.8579], ["O", 0.6014, 0.5359, 0.8596], ["O", 0.0432, 0.3334, 0.9069], ["O", 0.972, 0.4737, 0.6456], ["Si", 0.1855, 0.0186, 0.9487], ["Si", 0.0068, 0.1822, 0.8256], ["N", 0.2966, 0.9978, 0.7063], ["O", 0.1942, 0.3339, 0.6485], ["O", 0.9793, 0.0021, 0.648], ["O", 0.8609, 0.3793, 0.6971], ["O", 0.4126, 0.5402, 0.8965], ["O", 0.4003, 0.062, 0.8076], ["O", 0.73, 0.4136, 0.7475], ["O", 0.0352, 0.6671, 0.6964], ["O", 0.2059, 0.043, 0.9137], ["O", 0.5059, 0.4991, 0.9626], ["Al", 0.183, 0.5321, 0.9485], ["O", 0.1353, 0.4717, 0.6887], ["Si", 0.7592, 0.1523, 0.8652], ["Si", 0.5278, 0.082, 0.7851], ["Si", 0.6719, 0.5063, 0.6617], ["O", 0.371, 0.5112, 0.7033], ["O", 0.1813, 0.6038, 0.9147], ["O", 0.9048, 0.2267, 0.8447], ["Si", 0.887, 0.2316, 0.924], ["Al", 0.3351, 0.1564, 0.8882], ["O", 0.0851, 0.0296, 0.7567], ["Al", 0.8973, 0.7127, 0.6891], ["O", 0.9028, 0.7881, 0.8641], ["O", 0.6398, 0.0126, 0.8475], ["O", 0.1467, 0.3261, 0.8133]]}, "structure_after_r2scan": {"lattice_angstrom": [[9.228, 5.328, 0.0], [-9.228, 5.328, 0.0], [0.0, 0.0, 44.866]], "sites_fractional": [["Si", 0.9946, 0.4924, 0.61], ["Si", 0.1628, 0.8272, 0.6115], ["Si", 0.9957, 0.9997, 0.6118], ["Si", 0.1703, 0.3288, 0.6132], ["Si", 0.3289, 0.6596, 0.6105], ["Si", 0.3359, 0.1615, 0.6147], ["Si", 0.5002, 0.4978, 0.6106], ["Si", 0.6585, 0.8362, 0.6114], ["Si", 0.4947, 0.9967, 0.6032], ["Si", 0.663, 0.3341, 0.6101], ["Si", 0.8333, 0.6679, 0.6102], ["Si", 0.8257, 0.1604, 0.6134], ["C", 0.1622, 0.661, 0.5972], ["C", 0.3274, 0.9948, 0.5967], ["C", 0.1669, 0.162, 0.5986], ["C", 0.3332, 0.4961, 0.597], ["C", 0.4925, 0.8288, 0.5952], ["C", 0.4965, 0.3304, 0.5969], ["C", 0.6655, 0.6693, 0.5978], ["C", 0.8292, 0.9986, 0.5975], ["C", 0.6635, 0.1658, 0.5968], ["C", 0.8316, 0.5005, 0.5959], ["C", 0.9988, 0.8335, 0.5979], ["C", 0.9983, 0.3263, 0.5982], ["Si", 0.1655, 0.6651, 0.555], ["Si", 0.3315, 0.999, 0.5542], ["Si", 0.1671, 0.1661, 0.556], ["Si", 0.3329, 0.4984, 0.555], ["Si", 0.4984, 0.8319, 0.5535], ["Si", 0.4987, 0.3326, 0.555], ["Si", 0.6668, 0.6675, 0.5551], ["Si", 0.8332, 0.0005, 0.5553], ["Si", 0.6667, 0.1671, 0.5541], ["Si", 0.833, 0.5006, 0.5544], ["Si", 0.9995, 0.8331, 0.5551], ["Si", 0.0001, 0.331, 0.5556], ["C", 0.1667, 0.5, 0.5408], ["C", 0.3333, 0.8333, 0.5408], ["C", 0.1667, 1.0, 0.5408], ["C", 0.3333, 0.3333, 0.5408], ["C", 0.5, 0.6667, 0.5408], ["C", 0.5, 0.1667, 0.5408], ["C", 0.6667, 0.5, 0.5408], ["C", 0.8333, 0.8333, 0.5408], ["C", 0.6667, 1.0, 0.5408], ["C", 0.8333, 0.3333, 0.5408], ["C", 0.0, 0.6667, 0.5408], ["C", 0.0, 0.1667, 0.5408], ["Si", 0.1667, 0.5, 0.4986], ["Si", 0.3333, 0.8333, 0.4986], ["Si", 0.1667, 1.0, 0.4986], ["Si", 0.3333, 0.3333, 0.4986], ["Si", 0.5, 0.6667, 0.4986], ["Si", 0.5, 0.1667, 0.4986], ["Si", 0.6667, 0.5, 0.4986], ["Si", 0.8333, 0.8333, 0.4986], ["Si", 0.6667, 1.0, 0.4986], ["Si", 0.8333, 0.3333, 0.4986], ["Si", 0.0, 0.6667, 0.4986], ["Si", 0.0, 0.1667, 0.4986], ["C", 0.1667, 0.6667, 0.4845], ["C", 0.3333, 0.0, 0.4845], ["C", 0.1667, 0.1667, 0.4845], ["C", 0.3333, 0.5, 0.4845], ["C", 0.5, 0.8333, 0.4845], ["C", 0.5, 0.3333, 0.4845], ["C", 0.6667, 0.6667, 0.4845], ["C", 0.8333, 0.0, 0.4845], ["C", 0.6667, 0.1667, 0.4845], ["C", 0.8333, 0.5, 0.4845], ["C", 0.0, 0.8333, 0.4845], ["C", 0.0, 0.3333, 0.4845], ["Si", 0.1667, 0.6667, 0.4424], ["Si", 0.3333, 0.0, 0.4424], ["Si", 0.1667, 0.1667, 0.4424], ["Si", 0.3333, 0.5, 0.4424], ["Si", 0.5, 0.8333, 0.4424], ["Si", 0.5, 0.3333, 0.4424], ["Si", 0.6667, 0.6667, 0.4424], ["Si", 0.8333, 0.0, 0.4424], ["Si", 0.6667, 0.1667, 0.4424], ["Si", 0.8333, 0.5, 0.4424], ["Si", 0.0, 0.8333, 0.4424], ["Si", 0.0, 0.3333, 0.4424], ["C", 1.0, 0.5, 0.4285], ["C", 0.1667, 0.8333, 0.4285], ["C", 0.0, 0.0, 0.4285], ["C", 0.1667, 0.3333, 0.4285], ["C", 0.3333, 0.6667, 0.4285], ["C", 0.3333, 0.1667, 0.4285], ["C", 0.5, 0.5, 0.4285], ["C", 0.6667, 0.8333, 0.4285], ["C", 0.5, 1.0, 0.4285], ["C", 0.6667, 0.3333, 0.4285], ["C", 0.8333, 0.6667, 0.4285], ["C", 0.8333, 0.1667, 0.4285], ["Si", 1.0, 0.5, 0.3863], ["Si", 0.1667, 0.8333, 0.3863], ["Si", 0.0, 0.0, 0.3863], ["Si", 0.1667, 0.3333, 0.3863], ["Si", 0.3333, 0.6667, 0.3863], ["Si", 0.3333, 0.1667, 0.3863], ["Si", 0.5, 0.5, 0.3863], ["Si", 0.6667, 0.8333, 0.3863], ["Si", 0.5, 1.0, 0.3863], ["Si", 0.6667, 0.3333, 0.3863], ["Si", 0.8333, 0.6667, 0.3863], ["Si", 0.8333, 0.1667, 0.3863], ["C", 0.1667, 0.6667, 0.3723], ["C", 0.3333, 0.0, 0.3723], ["C", 0.1667, 0.1667, 0.3723], ["C", 0.3333, 0.5, 0.3723], ["C", 0.5, 0.8333, 0.3723], ["C", 0.5, 0.3333, 0.3723], ["C", 0.6667, 0.6667, 0.3723], ["C", 0.8333, 0.0, 0.3723], ["C", 0.6667, 0.1667, 0.3723], ["C", 0.8333, 0.5, 0.3723], ["C", 0.0, 0.8333, 0.3723], ["C", 0.0, 0.3333, 0.3723], ["H", 0.1667, 0.6667, 0.3484], ["H", 0.3333, 0.0, 0.3484], ["H", 0.1667, 0.1667, 0.3484], ["H", 0.3333, 0.5, 0.3484], ["H", 0.5, 0.8333, 0.3484], ["H", 0.5, 0.3333, 0.3484], ["H", 0.6667, 0.6667, 0.3484], ["H", 0.8333, 0.0, 0.3484], ["H", 0.6667, 0.1667, 0.3484], ["H", 0.8333, 0.5, 0.3484], ["H", 0.0, 0.8333, 0.3484], ["H", 0.0, 0.3333, 0.3484], ["Si", 0.0017, 0.5029, 0.0023], ["Si", 0.1704, 0.8403, 1.0], ["Si", 0.0067, 0.0037, 0.999], ["Si", 0.1717, 0.3425, 0.9993], ["Si", 0.3386, 0.6721, 0.0028], ["Si", 0.3354, 0.1691, 0.001], ["Si", 0.5036, 0.5025, 0.9986], ["Si", 0.6664, 0.834, 0.999], ["Si", 0.5013, 0.0019, 0.9995], ["Si", 0.6674, 0.3376, 0.0007], ["Si", 0.8388, 0.6703, 0.9997], ["Si", 0.8407, 0.1688, 0.9968], ["C", 0.1688, 0.6711, 0.0141], ["C", 0.3369, 0.0035, 0.0147], ["C", 0.1694, 0.1731, 0.0135], ["C", 0.339, 0.5045, 0.0143], ["C", 0.5034, 0.8378, 0.0152], ["C", 0.5012, 0.3353, 0.014], ["C", 0.6703, 0.669, 0.013], ["C", 0.8374, 0.0023, 0.0117], ["C", 0.6722, 0.1703, 0.0115], ["C", 0.835, 0.5016, 0.0148], ["C", 0.003, 0.8369, 0.0141], ["C", 0.0011, 0.3346, 0.0136], ["Si", 0.1668, 0.6679, 0.0564], ["Si", 0.3338, 0.0002, 0.0562], ["Si", 0.1668, 0.1679, 0.0557], ["Si", 0.3348, 0.5003, 0.0561], ["Si", 0.5005, 0.8339, 0.0565], ["Si", 0.4998, 0.3334, 0.0561], ["Si", 0.6671, 0.667, 0.0554], ["Si", 0.8342, 0.0003, 0.0551], ["Si", 0.668, 0.1671, 0.0552], ["Si", 0.8333, 0.4999, 0.0565], ["Si", 0.0002, 0.8339, 0.0559], ["Si", 0.9994, 0.3324, 0.0559], ["C", 0.1667, 0.5, 0.07], ["C", 0.3333, 0.8333, 0.07], ["C", 0.1667, 1.0, 0.07], ["C", 0.3333, 0.3333, 0.07], ["C", 0.5, 0.6667, 0.07], ["C", 0.5, 0.1667, 0.07], ["C", 0.6667, 0.5, 0.07], ["C", 0.8333, 0.8333, 0.07], ["C", 0.6667, 1.0, 0.07], ["C", 0.8333, 0.3333, 0.07], ["C", 0.0, 0.6667, 0.07], ["C", 0.0, 0.1667, 0.07], ["Si", 0.1667, 0.5, 0.1122], ["Si", 0.3333, 0.8333, 0.1122], ["Si", 0.1667, 1.0, 0.1122], ["Si", 0.3333, 0.3333, 0.1122], ["Si", 0.5, 0.6667, 0.1122], ["Si", 0.5, 0.1667, 0.1122], ["Si", 0.6667, 0.5, 0.1122], ["Si", 0.8333, 0.8333, 0.1122], ["Si", 0.6667, 1.0, 0.1122], ["Si", 0.8333, 0.3333, 0.1122], ["Si", 0.0, 0.6667, 0.1122], ["Si", 0.0, 0.1667, 0.1122], ["C", 0.1667, 0.6667, 0.1263], ["C", 0.3333, 0.0, 0.1263], ["C", 0.1667, 0.1667, 0.1263], ["C", 0.3333, 0.5, 0.1263], ["C", 0.5, 0.8333, 0.1263], ["C", 0.5, 0.3333, 0.1263], ["C", 0.6667, 0.6667, 0.1263], ["C", 0.8333, 0.0, 0.1263], ["C", 0.6667, 0.1667, 0.1263], ["C", 0.8333, 0.5, 0.1263], ["C", 0.0, 0.8333, 0.1263], ["C", 0.0, 0.3333, 0.1263], ["Si", 0.1667, 0.6667, 0.1684], ["Si", 0.3333, 0.0, 0.1684], ["Si", 0.1667, 0.1667, 0.1684], ["Si", 0.3333, 0.5, 0.1684], ["Si", 0.5, 0.8333, 0.1684], ["Si", 0.5, 0.3333, 0.1684], ["Si", 0.6667, 0.6667, 0.1684], ["Si", 0.8333, 0.0, 0.1684], ["Si", 0.6667, 0.1667, 0.1684], ["Si", 0.8333, 0.5, 0.1684], ["Si", 0.0, 0.8333, 0.1684], ["Si", 0.0, 0.3333, 0.1684], ["C", 1.0, 0.5, 0.1823], ["C", 0.1667, 0.8333, 0.1823], ["C", 0.0, 0.0, 0.1823], ["C", 0.1667, 0.3333, 0.1823], ["C", 0.3333, 0.6667, 0.1823], ["C", 0.3333, 0.1667, 0.1823], ["C", 0.5, 0.5, 0.1823], ["C", 0.6667, 0.8333, 0.1823], ["C", 0.5, 1.0, 0.1823], ["C", 0.6667, 0.3333, 0.1823], ["C", 0.8333, 0.6667, 0.1823], ["C", 0.8333, 0.1667, 0.1823], ["Si", 1.0, 0.5, 0.2245], ["Si", 0.1667, 0.8333, 0.2245], ["Si", 0.0, 0.0, 0.2245], ["Si", 0.1667, 0.3333, 0.2245], ["Si", 0.3333, 0.6667, 0.2245], ["Si", 0.3333, 0.1667, 0.2245], ["Si", 0.5, 0.5, 0.2245], ["Si", 0.6667, 0.8333, 0.2245], ["Si", 0.5, 1.0, 0.2245], ["Si", 0.6667, 0.3333, 0.2245], ["Si", 0.8333, 0.6667, 0.2245], ["Si", 0.8333, 0.1667, 0.2245], ["C", 0.1667, 0.6667, 0.2385], ["C", 0.3333, 0.0, 0.2385], ["C", 0.1667, 0.1667, 0.2385], ["C", 0.3333, 0.5, 0.2385], ["C", 0.5, 0.8333, 0.2385], ["C", 0.5, 0.3333, 0.2385], ["C", 0.6667, 0.6667, 0.2385], ["C", 0.8333, 0.0, 0.2385], ["C", 0.6667, 0.1667, 0.2385], ["C", 0.8333, 0.5, 0.2385], ["C", 0.0, 0.8333, 0.2385], ["C", 0.0, 0.3333, 0.2385], ["H", 0.1667, 0.6667, 0.2624], ["H", 0.3333, 0.0, 0.2624], ["H", 0.1667, 0.1667, 0.2624], ["H", 0.3333, 0.5, 0.2624], ["H", 0.5, 0.8333, 0.2624], ["H", 0.5, 0.3333, 0.2624], ["H", 0.6667, 0.6667, 0.2624], ["H", 0.8333, 0.0, 0.2624], ["H", 0.6667, 0.1667, 0.2624], ["H", 0.8333, 0.5, 0.2624], ["H", 0.0, 0.8333, 0.2624], ["H", 0.0, 0.3333, 0.2624], ["O", 0.1735, 0.3752, 0.9638], ["Al", 0.495, 0.8363, 0.9484], ["O", 0.2595, 0.1986, 0.7031], ["O", 0.9963, 0.8913, 0.6979], ["N", 0.3612, 0.1451, 0.6505], ["O", 0.645, 0.2289, 0.7946], ["O", 0.347, 0.8105, 0.834], ["O", 0.6419, 0.8298, 0.9637], ["O", 0.6672, 0.7355, 0.9014], ["O", 0.7001, 0.254, 0.8711], ["O", 0.3158, 0.2647, 0.8637], ["N", 0.7449, 0.5075, 0.9108], ["Si", 0.9307, 0.6684, 0.7998], ["Si", 0.7898, 0.393, 0.8928], ["Si", 0.0897, 0.4702, 0.8883], ["N", 0.9434, 0.8333, 0.8059], ["O", 0.0235, 0.0508, 0.8464], ["O", 0.819, 0.3306, 0.9245], ["Al", 0.1812, 0.31, 0.6873], ["Al", 0.3113, 0.6055, 0.6822], ["O", 0.2195, 0.5723, 0.7955], ["Si", 0.3725, 0.1519, 0.6866], ["N", 0.685, 0.3577, 0.6486], ["Si", 0.3293, 0.9601, 0.8395], ["O", 0.4962, 0.9869, 0.9636], ["O", 0.916, 0.0671, 0.7958], ["Si", 0.0017, 0.8895, 0.8415], ["Si", 0.6979, 0.388, 0.7825], ["Al", 0.6694, 0.982, 0.6749], ["N", 0.7373, 0.5359, 0.8018], ["Si", 0.0165, 0.4911, 0.707], ["O", 0.6088, 0.7509, 0.8114], ["Al", 0.157, 0.6477, 0.7629], ["O", 0.3093, 0.8049, 0.7511], ["O", 0.3345, 0.6546, 0.6459], ["O", 0.0623, 0.4962, 0.7405], ["O", 0.4887, 0.6722, 0.7505], ["O", 0.007, 0.5109, 0.9645], ["O", 0.5587, 0.9286, 0.7936], ["Si", 0.2597, 0.436, 0.7948], ["O", 0.5292, 0.5007, 0.6473], ["N", 0.7121, 0.5467, 0.6976], ["O", 0.3139, 0.7544, 0.698], ["O", 0.7788, 0.0917, 0.8999], ["Al", 0.7508, 0.6516, 0.886], ["O", 0.0172, 0.1567, 0.6975], ["O", 0.7841, 0.8567, 0.7597], ["O", 0.4083, 0.0548, 0.8681], ["O", 0.7727, 0.9195, 0.6927], ["O", 0.498, 0.0602, 0.7502], ["Al", 0.8489, 0.507, 0.9471], ["Al", 0.6154, 0.8078, 0.773], ["O", 0.6281, 0.8569, 0.6455], ["Al", 0.5696, 0.4119, 0.9383], ["O", 0.5488, 0.9768, 0.7018], ["O", 0.4909, 0.716, 0.8575], ["Al", 0.1779, 0.6253, 0.831], ["Si", 0.5068, 0.6997, 0.893], ["O", 0.5104, 0.435, 0.7429], ["O", 0.1561, 0.8186, 0.6473], ["O", 0.4625, 0.7978, 0.9115], ["Si", 0.8217, 0.328, 0.6617], ["Si", 0.6188, 0.4087, 0.7218], ["O", 0.8515, 0.6558, 0.964], ["Al", 0.1999, 0.8113, 0.6833], ["O", 0.9484, 0.4846, 0.8787], ["Si", 0.9336, 0.9419, 0.778], ["N", 0.7917, 0.1609, 0.6517], ["Al", 0.5908, 0.5718, 0.8208], ["Al", 0.1489, 0.0246, 0.7223], ["O", 0.6728, 0.3646, 0.9637], ["Si", 0.9354, 0.0001, 0.6827], ["Si", 0.4369, 0.4079, 0.8795], ["O", 0.0053, 0.6706, 0.7687], ["O", 0.4641, 0.3124, 0.907], ["Si", 0.5314, 0.8365, 0.8314], ["O", 0.3254, 0.1549, 0.9642], ["O", 0.5287, 0.2629, 0.7024], ["O", 0.8215, 0.6572, 0.6489], ["O", 0.2657, 0.4084, 0.7592], ["O", 0.8629, 0.1693, 0.9593], ["O", 0.0378, 0.0091, 0.9626], ["O", 0.1763, 0.8656, 0.9634], ["Si", 0.4072, 0.9236, 0.7242], ["O", 0.3347, 0.6782, 0.9656], ["O", 0.4133, 0.4736, 0.8088], ["Si", 0.4095, 0.5083, 0.739], ["O", 0.1622, 0.908, 0.845], ["O", 0.0216, 0.631, 0.8238], ["O", 0.1787, 0.5098, 0.8577], ["O", 0.5907, 0.515, 0.8597], ["O", 0.0332, 0.3117, 0.9061], ["O", 0.9665, 0.4649, 0.6458], ["Si", 0.183, 0.0118, 0.9491], ["Si", 0.9947, 0.1588, 0.8255], ["N", 0.2913, 0.9817, 0.7066], ["O", 0.197, 0.3301, 0.6486], ["O", 0.9782, 0.9959, 0.648], ["O", 0.8547, 0.3663, 0.6971], ["O", 0.4028, 0.5199, 0.897], ["O", 0.3888, 0.0371, 0.8072], ["O", 0.7206, 0.3937, 0.7474], ["O", 0.028, 0.6533, 0.6968], ["O", 0.2015, 0.0283, 0.9139], ["O", 0.503, 0.4897, 0.9624], ["Al", 0.1788, 0.5283, 0.949], ["O", 0.1294, 0.4601, 0.6883], ["Si", 0.7488, 0.1307, 0.866], ["Si", 0.518, 0.0583, 0.7851], ["Si", 0.6675, 0.4985, 0.6616], ["O", 0.3615, 0.4931, 0.7034], ["O", 0.1728, 0.5846, 0.914], ["O", 0.8931, 0.2021, 0.8451], ["Si", 0.88, 0.2146, 0.9245], ["Al", 0.3291, 0.1378, 0.888], ["O", 0.0747, 0.0081, 0.7566], ["Al", 0.8911, 0.7006, 0.6893], ["O", 0.8924, 0.7668, 0.864], ["O", 0.6294, 0.9904, 0.8484], ["O", 0.1328, 0.3032, 0.8128]]}, "definitions": "The barrier for holes is the channel's valence edge less the insulator's, and that for electrons is the insulator's conduction edge less the channel's. By our own rule, the glass's valence edge passes over one filled level for every 20 anions, which in oxides usually puts it 0.2 to 0.7 eV under the highest, and with nitrogen can put it further. Its conduction edge passes over up to as many empty levels that are spread over fewer than ten atoms.", "run_times": ["r²SCAN and HSE06 on the channel's crystal (8 atoms): 8 s on 16 vCPUs (Intel Xeon).", "melt, quench and vibrations of the glass with PET-MAD, 6 runs (122 atoms): 3,260 to 3,949 s each on 4 vCPUs (AMD EPYC).", "r²SCAN relaxation of the glass in the DFT code, 6 runs (122 atoms): 110 to 464 s each on 16 vCPUs (AMD EPYC, Intel Xeon).", "levels of the glass in the DFT code, once with HSE06 and twice with dielectric-dependent PBE0, 6 runs (122 atoms): 209 to 330 s each on 16 vCPUs (AMD EPYC, Intel Xeon).", "melt and quench of the insulator on the channel with PET-MAD, 10 runs (288 atoms): 616 to 1,134 s each on 16 vCPUs (Intel Xeon).", "r²SCAN relaxation of the stack in the DFT code, 10 runs (384 atoms): 142 to 555 s each on 16 vCPUs (AMD EPYC, Intel Xeon)."]}